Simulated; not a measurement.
{"formula": "NiTiO3", "space_group": "R-3", "property": "relaxed structure and ground state", "method": {"name": "r²SCAN0", "program": "dft", "in_general": "The crystal is relaxed with density functional theory in a plane-wave PAW code, using r²SCAN0, a hybrid of r²SCAN with a quarter of exact exchange, with spin. DFT starts from a learned potential's guess (PET-MAD or PET-OMat) where that lies near the starting structure, and from the starting structure too where the guess goes far. A few collinear magnetic orders are tried wherever a moment survives, and the relaxation keeps the starting symmetry unless such an order lowers it. All this is at 0 K, for perfectly ordered crystals, without zero-point energy, spin–orbit coupling, a Hubbard U or long-range dispersion forces. Here r²SCAN relaxes each crystal first and searches its magnetic orders. r²SCAN0 then relaxes it again on a coarser k-mesh, and its energy is corrected to the usual mesh by the change that r²SCAN shows between the two. In HSE06, where we tested it, that leaves an error of about 2 meV per atom in an insulator, and up to 20 in a metal. Where both functionals give a crystal no moments and a gap of over 0.15 eV, and r²SCAN shows that the coarser mesh displaces its structure, that is corrected in the same way.", "caveats": ["Elemental Ni's magnetic order and energy are in doubt, since its d orbitals have several states. In our tests in HSE06, a ferromagnet of lower symmetry lay 0.05 eV per atom below the cubic one that was compared."]}, "notes": ["Elemental Ni's magnetic order and energy are in doubt, since its d orbitals have several states. In our tests in HSE06, a ferromagnet of lower symmetry lay 0.05 eV per atom below the cubic one that was compared."], "structure": {"cell": {"a": 5.005, "c": 13.726}, "sites": [["Ni", "6c", 0, 0, 0.1495], ["Ti", "6c", 0, 0, 0.3559], ["O", "18f", 0.0175, 0.7023, 0.2536]], "relaxed_in": "r²SCAN0", "starting_structure": "a measured one from the Crystallography Open Database", "before_relaxation": {"space_group": "R-3", "cell": {"a": 5.032, "c": 13.792}, "sites": [["Ni", "6c", 0, 0, 0.1494], ["Ti", "6c", 0, 0, 0.3555], ["O", "18f", 0.0178, 0.7027, 0.2545]]}}, "values": {"volume_Å3_per_atom": 9.92, "density_g_per_cm3": 5.17, "band_gap_eV": 5.71, "least_direct_gap_eV": 5.72, "magnetic_order": "antiferromagnetic", "net_spin_moment_μB_per_formula_unit": 0.0, "largest_atomic_spin_moment_μB": 1.74}, "measured": ["Measured at an unlisted temperature: a = 5.032 Å and c = 13.792 Å (Liferovich and Mitchell, Physics and Chemistry of Minerals, 2005; COD 9007389). The relaxed volume is 1.5% smaller. In the measured cell, the relaxed fractional coordinates put every atom within 0.02 Å of its measured place."], "notes_on_the_results": {"notes": ["Relaxed NiTiO₃: space group R-3, 10 atoms in the primitive cell, 9.92 Å³ per atom, 5.17 g/cm³", "Neighbours: Ni has 6 O (3 at 2.04 and 3 at 2.10 Å) [NiO₆ octahedron, angles 79 to 100°]. Ti has 6 O (3 at 1.85 and 3 at 2.08 Å) [TiO₆ octahedron, uneven bonds, angles 79 to 103°]. O has 2 Ti at 1.85 and 2.08 Å and 2 Ni at 2.04 and 2.10 Å. The shortest Ni–Ti distance is 2.83 Å, Ni–Ni 2.93 Å and Ti–Ti 2.96 Å.", "Formation energy: −2.823 eV per atom, from fcc Ni (space group Fm-3m, antiferromagnetic in the lowest state that our search found in r²SCAN0, unlike the real metal), ω-Ti (space group P6/mmm; r²SCAN0 puts this form 25 meV per atom lower than hcp Ti) and O₂ molecules.", "Magnetism: antiferromagnetic, with no net moment. Spins are parallel out to 2.93 Å, and opposed in all of the Ni–Ni pairs at 4.10 Å and in none at 5.00 Å. The spins form alternating (001) layers, 4.6 Å apart. The moments within atomic spheres, whose radii are about 0.4 of each atom's shortest bond and so grow with it, are Ni ±1.74, O ±0.05 μB. r²SCAN searched the magnetic orders from nine collinear starts, and its best with opposed spins was then relaxed in r²SCAN0, as were parallel spins. In r²SCAN0 it lies 1.2 meV per Ni below them. In r²SCAN itself, the best order with opposed spins lies 4.8 meV per Ni below parallel spins.", "r²SCAN had relaxed the crystal to 10.00 Å³ per atom.", "Band gap (r²SCAN0): 5.71 eV, indirect. The least direct gap is 5.72 eV. That is in the zone of the magnetic cell, which is twice as large as the crystal's primitive cell and folds its bands. On this structure r²SCAN's gap is 2.41 eV, and its least direct gap is 2.52 eV."]}, "run_times": {"this_calculation": ["r²SCAN single point, 12 runs: from 4 s (10 atoms, 4×4×4 k-mesh, light settings) to 31 s (20 atoms, 32 k-points, spin-polarised) on 4 vCPUs (Intel Xeon), summing to 3.7 min.", "r²SCAN single point, 5 runs (spin-polarised): from 10 s (10 atoms, 432 k-points) to 27 s (20 atoms, 242 k-points) on 16 vCPUs (Intel Xeon), summing to 85 s.", "r²SCAN relaxation (10 atoms, 98 k-points, spin-polarised, 6 steps): 25 s on 16 vCPUs (Intel Xeon).", "r²SCAN0 single point, 4 runs (spin-polarised): from 28 s (10 atoms, 4×4×4 k-mesh) to 6.5 min (20 atoms, 32 k-points) on 16 vCPUs (Intel Xeon), summing to 17 min.", "PBEsol+U single point, 2 runs (spin-polarised): 7 s (10 atoms, 3×3×3 k-mesh) and 8 s (20 atoms, 16 k-points) on 4 vCPUs (Intel Xeon).", "r²SCAN0 relaxation, 2 runs (spin-polarised, 6 steps): 6.7 min (20 atoms, 32 k-points) and 7.2 min (10 atoms, 4×4×4 k-mesh) on 16 vCPUs (Intel Xeon).", "r²SCAN single point with band energies, 2 runs (20 atoms, 242 k-points, spin-polarised): 38 s (bands at 25 k-points) and 49 s (bands at 47 k-points) on 16 vCPUs (Intel Xeon).", "r²SCAN0 single point with band energies (20 atoms, 32 k-points, bands at 2 k-points, spin-polarised): 3.9 min on 16 vCPUs (Intel Xeon).", "Together these used 10 vCPU-hours."]}}